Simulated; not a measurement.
{"formula": "TiNBr", "space_group": "Pmmn", "property": "point defect", "of": {"defect": "Yb on Ti's site"}, "method": {"name": "r²SCAN+rVV10 supercell at one k-point, searched from several starting structures in PBEsol, corrected for its size, and set against HSE06's band edges", "program": "VASP 6.6.1, with our DFT code for the band edges and the permittivity, and pydefect 0.10.1 for the correction", "known_error": "Levels of a 4f shell weren't checked against measurement, but in r²SCAN Eu's lay 1.1 and 2.9 eV nearer the valence band, in two crystals, than an empirical model of spectra puts them; formation energies were 0.5 eV off for Schottky and Frenkel pairs, nearly all in halides, and a like calculation of neutral oxygen vacancies was 0.8 eV off."}, "notes": ["Charges from +4 to −2 were calculated, in a supercell of 48 atoms whose images lie 10.3 Å apart. There, at one mean-value k-point, away from Γ, VASP relaxed 24 defect structures with PBEsol, and then, with r²SCAN+rVV10, the best at each charge that the defect held. A relaxation stops, often at its first step in the second functional, once it is predicted to gain under 4 meV more in the first or 8 meV in the second, and that gain is counted. One that runs out of steps may have up to 50 meV left. The size correction (after Kumagai and Oba) uses a static permittivity of 5 to 78 by axis.", "Only the nearest neighbours are listed, so longer bonds may be left out."], "caution": "Some of these results are doubtful; see the notes after them.", "structure": {"origin_choice": 2, "cell": {"a": 3.354, "b": 3.913, "c": 8.333}, "sites": [["Ti", "2a", 0.25, 0.25, 0.0903], ["N", "2b", 0.25, 0.75, 0.041], ["Br", "2b", 0.25, 0.75, 0.6718]], "relaxed_in": "r²SCAN+rVV10", "starting_structure": "a measured one from the Crystallography Open Database"}, "values": {"stable_charges": null, "transition_levels": null, "formation_energy_with_fermi_level_at_valence_band_top_eV": null, "formation_energy_with_fermi_level_in_mid_gap_eV": null}, "ground_state": {"method": "r²SCAN+rVV10", "program": "our DFT code", "energy_above_hull_meV_per_atom": 0, "magnetic_order": "none"}, "notes_on_the_results": {"notes": ["The band edges are HSE06's, by our DFT code, 1.6 eV apart. Aligned by the mean electrostatic potential, HSE06's valence-band top lies 0.35 eV below r²SCAN+rVV10's, and its conduction-band bottom 0.36 eV above r²SCAN+rVV10's, whose gap is 0.89 eV with the supercell's settings. Unless it is said below, a deep level stays put while those edges move, so its depth changes by that edge's shift.", "The defect's levels aren't settled, since at a charge of +4, +3, +2, +1 and −1 a run didn't finish or didn't settle.", "The study goes on without counting those runs of the defect, so none of the numbers below is settled. That leaves no calculated state at a charge of +4 and +3, though one there may be stable. It may lie far lower, so any formation energy below may be far too high, and any charge beyond those that were calculated is a guess. As the Fermi level rises through the gap, the defect's charge goes from +2 to −1, then −2. (+2/−1) isn't settled: at a charge of 0, a further hole may well be held like the one before it, but this method can't show by how much. The charge of +2 may not be stable at all, since the state at a charge of 0 may lie lower. (−1/−2) lies 1.54 eV above the valence-band top and 0.06 eV below the conduction-band bottom.", "At a charge of −2, it has 4 N at 2.20 to 2.31 Å and 2 Br at 2.69 Å, where Ti had 4 N at 2.00 Å and 2 Br at 2.60 Å, and lies 0.3 Å off the site. At a charge of −1, with one unpaired electron and 85% of the atoms' spin on one Yb, it has 4 N at 2.18 to 2.28 Å and 2 Br at 2.67 Å, where Ti had 4 N at 2.00 Å and 2 Br at 2.60 Å, and lies 0.4 Å off the site. At a charge of +2, it has 4 N at 2.19 to 2.44 Å and 2 Br at 2.62 to 2.64 Å, where Ti had 4 N at 2.00 Å and 2 Br at 2.60 Å, and lies 0.9 Å off the site, and one N atom has moved 0.9 Å off its site, and two N have formed a bond of 1.29 Å.", "Formation energy, not settled: 2.94 eV with the Fermi level in mid-gap (3.64 eV at the valence-band top and 2.08 eV at the conduction-band bottom), with chemical potentials, counted from the elements at 0 K, of −5.18 eV for Yb and −3.19 eV for Ti, in equilibrium with solid TiBr₄ (structure by analogy), solid Yb₂Br₅ (structure by analogy) and solid TiN from the Materials Project. By these energies the crystal can't form from Br₂ and N₂ at 1000 K and 1 bar (−1.08 eV for Br and −1.03 eV for N), so the growth that needs the least of those gases is taken, whether or not it is the best.", "At a charge of +4, +3, +2, +1, −1 and −2 at least one starting structure didn't settle, or rearranged the whole cell, and is left out. Where Yb has a partly filled d or f shell, its levels are less sure, since r²SCAN misplaces such a shell. Spin–orbit coupling is left out, though it is strong in the f shell of Yb. That near the conduction-band bottom, and at so high a charge, (−1/−2) may not lie in the gap at all, given the error of the correction for the cell's size.", "These further numbers aren't settled. A state at a charge of 0 isn't counted, since some of the charge is in a band. If it is counted, then by r²SCAN+rVV10's own states, at +2, +1, 0, −1 and −2, (0/−1) lies 0.15 eV inside the valence band, and (+2/−1) lies 0.03 eV above the valence-band top. A carrier in a wide orbital is counted from its band edge there, and moves with it from r²SCAN to HSE06. The energy of so spread a hole depends on the cell. At its one k-point, the perfect crystal's highest filled level lies 0.32 eV below the valence-band top.", "The remaining notes are on the crystal's structure and ground state.", "At its size, the gap in r²SCAN+rVV10 is typically 20 to 40% too narrow, by our tests, and can be under half the real one."]}, "run_times": {"this_property": ["Our DFT code, r²SCAN single point, 2 runs (6 atoms): 5 s (336 k-points) and 7 s (80 k-points) on 4 vCPUs.", "Our DFT code, r²SCAN single point with band energies, 2 runs (6 atoms, 210 k-points): 4 s (bands at 12 k-points) and 13 s (bands at 219 k-points) on 4 vCPUs.", "Our DFT code, HSE06 single point (6 atoms, 128 k-points): 12 s on 16 vCPUs (Intel Xeon).", "Our DFT code, r²SCAN single point with band energies (6 atoms, 216 k-points, bands at 4 k-points): 7 s on 4 vCPUs (Intel Xeon).", "Our DFT code, r²SCAN DFPT Γ-point phonons, permittivity and Born charges with their ground state (6 atoms, 210 k-points, 1,666-point k-mesh for the density and further k-points of its own for the field's response): 2.3 min on 16 vCPUs (Intel Xeon).", "pydefect, finite-size charge corrections, 14 runs: 2 to 3 s each on 4 vCPUs, summing to 32 s.", "Its runs, timed or not, include those on the perfect crystal, and any on an element, but not those behind its hull of competing phases."]}}